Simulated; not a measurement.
{"formula": "La2Rh4AsP3", "space_group": "P-4m2", "property": "orbital make-up of the electronic states", "method": {"name": "r²SCAN, with Löwdin's projections of the states", "program": "our DFT code", "known_error": "In our tests on 61 crystals, our DFT code and VASP agreed within 0.05 eV on a centre and 1 point on a share nine times in ten, but another choice of orbitals often changes a share by 10 to 60% of itself, and typically moves a centre by 0.1 eV, or by 0.3 for an early metal's d and 0.7 for a metal's p."}, "notes": ["Our DFT code projects the states on free atoms' orbitals, made orthogonal by Löwdin's method, and our own script averages over energy, so counts and shares are approximate.", "A shell's centre is the mean energy of the middle 80% of its filled states, over all its element's atoms, and its marks are the means around their 10% and 90% points. Its count includes its share of the bonds, so a formally empty shell has one too.", "Energies are from the Fermi level, and states are counted down to −12 eV, or −17 for La 5d, As 4s, As 4p and P 3p. A shell may have gaps between its marks, so its centre is a mean and needn't be a level. Weight in a distant band can pull a mark far out, and the centre too.", "Densities of states are of both spins, and are converged to about 5%, except beside narrow peaks and in dips. Those at the Fermi level are averaged over about 0.1 eV, so beside a steep edge they take in its tail.", "The rest of the states lies in shells that aren't named, such as most elements' outer s, or in no orbital, as between the atoms. Most metals' empty p shells aren't projected on, so their neighbours' counts and shares take in part of that weight.", "The d shell of La is wide enough to take in part of the neighbours' states, so its weight in the filled states and at the Fermi level can be too high.", "The f shell of La is empty in the free atom, so its count is mixed in from other states, and its weight in the filled states and at the Fermi level depends much on the projection."], "caution": "The crystal's structure or ground state is in some doubt; see the notes after the results.", "structure": {"cell": {"a": 4.245, "c": 9.644}, "sites": [["La", "2g", 0, 0.5, 0.2548], ["Rh", "1a", 0, 0, 0], ["Rh", "1b", 0.5, 0.5, 0], ["Rh", "2g", 0, 0.5, 0.6184], ["As", "1c", 0.5, 0.5, 0.5], ["P", "1d", 0, 0, 0.5], ["P", "2g", 0, 0.5, 0.8675]], "relaxed_in": "r²SCAN", "starting_structure": "a calculated one from the Alexandria database"}, "values": {"filled_shells": {"La 5d": {"electrons_per_atom": 2.2, "centre_eV": null, "lower_mark_eV": null, "upper_mark_eV": -0.4}, "La 4f": {"electrons_per_atom": 0.2, "centre_eV": -2.15, "lower_mark_eV": -5.8, "upper_mark_eV": -0.3}, "Rh 4d": {"electrons_per_atom": 8.3, "centre_eV": -3.14, "lower_mark_eV": -5.5, "upper_mark_eV": -1.2}, "As 4s": {"electrons_per_atom": 1.5, "centre_eV": -11.96, "lower_mark_eV": -13.1, "upper_mark_eV": -5.8}, "As 4p": {"electrons_per_atom": 3.3, "centre_eV": -4.46, "lower_mark_eV": -7.4, "upper_mark_eV": -1.0}, "P 3p": {"electrons_per_atom": 3.5, "centre_eV": -4.4, "lower_mark_eV": -6.2, "upper_mark_eV": -1.0}}, "states_at_the_fermi_level_per_eV_per_atom": 0.54, "mean_states_per_eV_per_atom_in_ranges_from_the_fermi_level": {"−1.5 to 0 eV": 0.57, "−0.3 to 0 eV": 0.57, "0 to 0.3 eV": 0.51, "0 to 1.5 eV": 0.41}, "shares_at_the_fermi_level_percent": {"Rh 4d": 43, "P 3p": 21, "La 5d": 20, "As 4p": 4, "La 4f": 4, "As 4s": 1, "the rest": 8}, "states_at_the_fermi_level_per_eV_per_atom_of_its_element": {"La 5d": 0.54, "La 4f": 0.098, "Rh 4d": 0.58, "As 4s": 0.058, "As 4p": 0.2, "P 3p": 0.37}}, "ground_state": {"method": "r²SCAN", "program": "our DFT code", "energy_above_hull_meV_per_atom": 71, "magnetic_order": "antiferromagnetic", "kind_of_order_is_decided_in_this_method": false}, "notes_on_the_results": {"notes": ["Part of La 5d lies far down, among the s bands, which pull its lower mark down to −9.2 eV, and can pull its centre too, which comes out at −3.01 eV, so neither is given as a value.", "Within 1.5 eV of the Fermi level the density of states, per eV and atom and averaged over about 0.1 eV, is highest (0.81) at the lower end of that range. Within 1.5 eV of the Fermi level it is lowest (0.30) at +0.90 eV.", "The remaining notes are on the crystal's structure and ground state.", "The magnetic order is undecided, since the lowest states are too close to rank with confidence. DFT often gives a metal weak moments that the real one lacks, so this one's may not be real.", "The ground state leaves out spin–orbit coupling, which is strong on Rh, and can change or remove the moments, and with them the order and any gap."]}, "run_times": {"this_property": ["Our DFT code, r²SCAN single point with density of states (20 atoms, 243 k-points, 1,024-point k-mesh for the density of states, spin-polarised): 83 s on 16 vCPUs (AMD EPYC)."]}}